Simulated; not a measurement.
{"formula": "RaBe2Si2O7", "space_group": "Pmn2_1", "property": "band gap", "method": {"name": "HSE06, without phonons or spin–orbit coupling, but for the values that name the coupling", "program": "dft"}, "notes": ["HSE06's band edges were sought on its k-mesh, at points where the ground state's bands lie at or near their edges, and where its own levels pointed to a narrower gap. So a place that symmetry doesn't fix is usually taken from those bands, and is only rough.", "The change that spin–orbit coupling makes to the gap is from HSE06 made self-consistent with it.", "Coordinates of k are in the reciprocal axes of the conventional cell.", "The remaining notes are on the crystal's structure and ground state.", "Nearly all the compounds of Ra from which the hull is built are copies of like elements' compounds, so a missing competing phase is likelier than usual."], "values": {"band_gap_eV": 7.3, "gap_type": "indirect", "valence_top_at": "near k = (0.5, 0.33, 0.48)", "conduction_bottom_at": "Γ", "least_direct_gap_eV": 7.53, "least_direct_gap_at": "Γ", "band_gap_with_spin_orbit_eV": 7.27, "least_direct_gap_with_spin_orbit_eV": 7.5}, "structure": {"cell": {"a": 11.746, "b": 4.97, "c": 4.717}, "sites": [["Ra", "2a", 0, 0.2078, 0], ["Be", "4b", 0.2486, 0.8307, 0.007], ["Si", "4b", 0.1291, 0.6769, 0.5217], ["O", "2a", 0, 0.7662, 0.4126], ["O", "4b", 0.134, 0.7348, 0.8573], ["O", "4b", 0.1428, 0.3604, 0.4571], ["O", "4b", 0.2202, 0.8707, 0.3555]], "relaxed_in": "r²SCAN", "starting_structure": "a guess, made by putting other elements into another crystal's structure, with its cell estimated from like compounds, by learned potentials and a fit to DFT's volumes"}, "ground_state": {"method": "r²SCAN", "program": "dft", "energy_above_hull_meV_per_atom": 0, "band_gap_eV": 6.3, "band_gap_with_spin_orbit_eV": 6.28, "magnetic_order": "none"}, "notes_on_the_results": {"on_the_method": {"known_error": "In our tests on 19 crystals other than halides to which it gave over 6 eV, HSE06 missed the measured gap, mostly an edge of absorption, by 0.65 eV on average, and was usually too narrow."}}, "run_times": {"this_property": ["HSE06 single point with band energies, 2 runs (24 atoms, 18 k-points): 26 s (bands at 1 k-point) and 32 s (bands at 7 k-points) on 16 vCPUs (Intel Xeon).", "HSE06+SOC single point with band energies (24 atoms, 18 k-points, bands at 1 k-point): 10 min on 32 vCPUs (Intel Xeon).", "Together these used 5.6 vCPU-hours."]}}